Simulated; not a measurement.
{"formula": "CaAl2O4", "space_group": "Pnma", "property": "dielectric response", "method": {"name": "r²SCAN perturbation theory, at 0 K", "program": "dft", "known_error": "In our tests against measurements, in r²SCAN, electronic permittivities of main-group and closed-shell compounds were typically 4% too high (65 crystals), and static ones under 20 were 4% off (85, mostly measured at room temperature)."}, "notes": ["The indices and the reflectance, at normal incidence, hold well below the gap and above the vibrations, and the polarisability is by Clausius and Mossotti's relation. A single permittivity is a mean over directions, and the single index and the reflectance follow from the mean electronic permittivity. The principal indices are listed lowest first, and the birefringence is their spread.", "Tensors have x along a and y in the plane of a and b, and a Born tensor is that of the atom at its site's listed position, with a row for each direction of the field. An element's sites are numbered in the structure's order.", "The listed frequencies are harmonic, at Γ and transverse, with each degenerate set given once. Stability away from Γ wasn't calculated.", "The remaining notes are on the crystal's structure and ground state.", "The measured crystal that matches it was made under high pressure, and may be only metastable at normal pressure.", "A real form can lie above another if it is made at high pressure or temperature. DFT can also misrank two forms, as r²SCAN puts rutile above anatase, and hcp Co above bcc.", "The gap in r²SCAN is typically 20 to 30% too narrow, by our tests."], "caution": "The crystal's structure or ground state is in some doubt; see the notes after the results.", "values": {"static_permittivity": 11.2, "electronic_permittivity": 3.34, "ionic_permittivity": 7.86, "refractive_index": 1.83, "principal_refractive_indices": [1.821, 1.825, 1.834], "birefringence": 0.013, "reflectance_below_the_gap": 0.086, "electronic_polarisability_Å3_per_formula_unit": 6.88, "static_permittivity_tensor": [[11.8, 0, 0], [0, 10.9, 0], [0, 0, 10.9]], "electronic_permittivity_tensor": [[3.36, 0, 0], [0, 3.33, 0], [0, 0, 3.32]], "born_charges_e": [{"site": "Ca", "mean": 2.38, "tensor": [[2.53, 0, 0.02], [0, 2.26, 0], [0.08, 0, 2.36]]}, {"site": "Al1", "mean": 2.99, "tensor": [[2.89, 0, -0.01], [0, 3.08, 0], [-0.09, 0, 2.99]]}, {"site": "Al2", "mean": 2.95, "tensor": [[2.89, 0, -0.1], [0, 3.07, 0], [-0.12, 0, 2.88]]}, {"site": "O1", "mean": -2.08, "tensor": [[-2.08, 0, -0.15], [0, -2.16, 0], [-0.04, 0, -2.0]]}, {"site": "O2", "mean": -2.1, "tensor": [[-2.29, 0, -0.08], [0, -2.13, 0], [-0.05, 0, -1.87]]}, {"site": "O3", "mean": -2.09, "tensor": [[-1.96, 0, 0.11], [0, -2.19, 0], [0.1, 0, -2.12]]}, {"site": "O4", "mean": -2.05, "tensor": [[-1.98, 0, 0.12], [0, -1.93, 0], [0.12, 0, -2.25]]}], "infrared_active_frequencies_cm-1": [155, 173, 210, 211, 238, 254, 277, 300, 327, 342, 368, 387, 393, 393, 403, 420, 442, 443, 446, 465, 492, 500, 510, 514, 563, 564, 681, 682, 699, 718, 768, 794], "permittivity_that_each_adds": [0.0, 0.0, 0.02, 0.04, 0.11, 0.0, 0.0, 0.75, 0.24, 1.56, 0.01, 0.04, 0.06, 0.15, 0.06, 0.4, 0.43, 0.27, 1.41, 0.36, 0.42, 0.51, 0.46, 0.41, 0.06, 0.07, 0.01, 0.0, 0.0, 0.0, 0.01, 0.0], "other_optical_frequencies_cm-1": [147, 178, 181, 186, 187, 222, 222, 228, 240, 257, 259, 269, 277, 298, 302, 346, 367, 382, 384, 396, 398, 401, 422, 426, 428, 439, 441, 446, 448, 453, 459, 482, 490, 495, 514, 523, 539, 541, 544, 567, 612, 618, 629, 643, 701, 707, 710, 732, 752], "highest_polar_longitudinal_frequency_cm-1": 812}, "measured": ["Measured on CaAl2O4 (P21/c): refractive index 1.643 (at 589 nm, single value).", "Measured on CaAl2O4 (P21/c): size of the birefringence 0.02 (single crystal, at 589 nm)."], "structure": {"cell": {"a": 8.906, "b": 2.867, "c": 10.312}, "sites": [["Ca", "4c", 0.2421, 0.25, 0.1559], ["Al", "4c", 0.0617, 0.25, 0.3891], ["Al", "4c", 0.0814, 0.25, 0.8973], ["O", "4c", 0.0774, 0.25, 0.5719], ["O", "4c", 0.2967, 0.25, 0.8466], ["O", "4c", 0.3857, 0.25, 0.5196], ["O", "4c", 0.4738, 0.25, 0.2845]], "relaxed_in": "r²SCAN", "starting_structure": "a measured one from the Crystallography Open Database"}, "ground_state": {"method": "r²SCAN", "program": "dft", "energy_above_hull_meV_per_atom": 31, "magnetic_order": "none"}, "notes_on_the_results": {"notes": ["Of the 7.86 that the ions add to the mean permittivity, 1.56 comes from the vibration at 342 cm⁻¹ (kinetic energy 52% Ca and 38% O), 1.41 from that at 446 cm⁻¹ (77% O and 19% Al) and 0.75 from that at 300 cm⁻¹ (49% Ca, 37% O and 14% Al). The lowest vibration that adds 0.1 or more is at 238 cm⁻¹ (52% Al, 25% O and 23% Ca), and adds 0.11. The polar vibrations' mean frequency, weighted by what each adds and taken over inverse squares, is 394 cm⁻¹.", "The lowest optical vibration's kinetic energy is 48% Ca, 29% Al and 24% O, and the highest one's 57% O and 42% Al.", "The structure's symmetry forbids piezoelectricity.", "The remaining notes are on the crystal's structure and ground state.", "The crystal lies 31 meV per atom above another structure of this formula, one from the Materials Project in space group P2_1/m."]}, "run_times": {"this_property": ["r²SCAN DFPT Γ-point phonons, permittivity and Born charges with their ground state (28 atoms, 40 k-points, 160-point k-mesh for the field's response in a reduced basis): 3.5 min on 16 vCPUs (AMD EPYC)."]}}